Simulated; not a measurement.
{"formula": "Mo3Al2C", "space_group": "P4_132", "property": "surface energy and work function", "of": {"face": "(1 1 1)", "terminations": ["Al, with Mo3C at 0.30 Å beneath it as cut", "3 Al, with 3 Mo at 0.61 Å beneath it as cut"]}, "method": {"name": "r²SCAN on a slab", "program": "dft", "known_error": "In our r²SCAN tests, work functions were 0.2 eV too low on average and up to 0.7 (37 faces of 16 crystals), and five elements' mean surface energies within 21% of measurement; compounds' are untested."}, "notes": ["The surface stress is rough: in our test on one face of a metal, it went from 0.8 to 1.9 N/m with the mesh and the thickness.", "The cut breaks 29.5 Mo–Al (2.82 to 2.91 Å), 14.8 Mo–Mo (2.87 to 2.91 Å), 7.4 Al–Al (2.55 Å) and 7.4 Mo–C (2.15 Å) bonds per nm², for the two new faces together.", "The slab's two sides differ, so its energy and stress are their means, and any pair of numbers is in the order of the terminations.", "The slab is bare and stoichiometric. A learned potential (PET-OMat) chose its cut and starting positions, from which r²SCAN relaxed it, with its middle held. A reconstruction may have been missed, and no other thickness was tried."], "values": {"mean_surface_energy_J_per_m2": 2.32, "work_function_eV": [4.02, 4.37], "mean_tensile_surface_stress_averaged_over_directions_N_per_m": 2.8, "outer_atoms_move_out_from_slab_middle_A": [{"Al": -0.02}, {"Al": -0.06}]}, "structure": {"cell": {"a": 6.853}, "sites": [["Mo", "12d", 0.125, 0.2015, 0.4515], ["Al", "8c", 0.0668, 0.0668, 0.0668], ["C", "4a", 0.375, 0.375, 0.375]], "relaxed_in": "r²SCAN", "starting_structure": "a calculated one from the Materials Project", "slab": {"atoms": 72, "thickness_A": 11.9, "surface_cell": {"a": 9.69, "b": 9.69, "gamma": 60.0}}}, "ground_state": {"method": "r²SCAN", "program": "dft", "energy_above_hull_meV_per_atom": 61, "magnetic_order": "none"}, "notes_on_the_results": {"notes": ["Another cut of this face gives 2.32 J/m², as the mean of its two sides."]}, "run_times": {"this_property": ["The learned potential PET-OMat, first guess at the structure, which DFT may not use (24 atoms): 9 s on 4 vCPUs (Intel Xeon).", "The learned potential PET-OMat, screening and relaxations of candidate slabs, 4 runs: from 54 s (at most 112 atoms, 1 face) to 2.9 min (at most 200 atoms, 3 faces) on 16 vCPUs, summing to 7.1 min.", "r²SCAN relaxation in a fixed cell, 5 runs (cell with vacuum): from 4.6 min (72 atoms, 16 k-points, 6 steps) to 29 min (96 atoms, 16 k-points, 7 steps) on 16 vCPUs (AMD EPYC), summing to 58 min.", "r²SCAN single point, 9 runs: from 32 s (24 atoms, 640 k-points) to 9.0 min (96 atoms, 36 k-points, cell with vacuum) on 16 vCPUs, summing to 24 min.", "Together these used 24 vCPU-hours.", "These runs were for 5 cuts of its faces together."]}}